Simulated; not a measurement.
{"formula": "MnS2", "space_group": "P2_1/c", "property": "orbital make-up of the electronic states", "method": {"name": "r²SCAN, with Löwdin's projections of the states", "program": "our DFT code", "known_error": "In our tests on 61 crystals, our DFT code and VASP agreed within 0.05 eV on a centre and 1 point on a share nine times in ten, but another choice of orbitals often changes a share by 10 to 60% of itself, and typically moves a centre by 0.1 eV, or by 0.3 for an early metal's d and 0.7 for a metal's p."}, "notes": ["Our DFT code projects the states on free atoms' orbitals, made orthogonal by Löwdin's method, and our own script averages over energy, so counts and shares are approximate.", "A shell's centre is the mean energy of the middle 80% of its filled states, over all its element's atoms, and its marks are the means around their 10% and 90% points. Its count includes its share of the bonds, so a formally empty shell has one too.", "Energies are from the valence-band top, and states are counted down to −12 eV, or −17 for S 3p. A shell may have gaps between its marks, so its centre is a mean and needn't be a level. Weight in a distant band can pull a mark far out, and the centre too.", "The shares of the highest filled and the lowest empty state are means over any states that are degenerate with them. Those within 0.3 eV can differ, since a flatter band nearby can outweigh that state.", "The rest of the states lies in shells that aren't named, such as most elements' outer s, or in no orbital, as between the atoms. Most metals' empty p shells aren't projected on, so their neighbours' counts and shares take in part of that weight."], "structure": {"cell": {"a": 5.602, "b": 5.53, "c": 5.636, "beta": 111.47}, "sites": [["Mn", "4e", 0.2245, 0.0019, 0.2132], ["S", "4e", 0.1539, 0.133, 0.8286], ["S", "4e", 0.3487, 0.6253, 0.1329]], "relaxed_in": "r²SCAN", "starting_structure": "a calculated one from the Open Quantum Materials Database"}, "values": {"filled_shells": {"Mn 3d": {"electrons_per_atom": 5.9, "centre_eV": -1.64, "lower_mark_eV": -4.9, "upper_mark_eV": -0.3}, "S 3p": {"electrons_per_atom": 4.3, "centre_eV": -4.7, "lower_mark_eV": -7.7, "upper_mark_eV": -1.9}}, "shares_within_0.3_eV_of_the_valence_band_top_percent": {"Mn 3d": 90, "S 3p": 6, "the rest": 3}, "shares_within_0.3_eV_of_the_conduction_band_bottom_percent": {"Mn 3d": 75, "S 3p": 21, "the rest": 4}, "shares_of_the_highest_filled_state_percent": {"Mn 3d": 93, "S 3p": 5, "the rest": 2}, "shares_of_the_lowest_empty_state_percent": {"Mn 3d": 73, "S 3p": 25, "the rest": 3}}, "ground_state": {"method": "r²SCAN", "program": "our DFT code", "energy_above_hull_meV_per_atom": 237, "magnetic_order": "none"}, "notes_on_the_results": {"notes": ["The remaining notes are on the crystal's structure and ground state.", "The crystal lies 237 meV per atom above another structure of this formula, one built by analogy with a form of VS₂, in space group P-3m1.", "Another structure of this formula, one from the Materials Project in space group Pa-3, lies 173 meV per atom below the crystal.", "At its size, the gap in r²SCAN is typically 20 to 40% too narrow, by our tests, and can be under half the real one."]}, "run_times": {"this_property": ["Our DFT code, r²SCAN single point with density of states (12 atoms, 6×6×6 k-mesh, 1,210-point k-mesh for the density of states): 44 s on 16 vCPUs (Intel Xeon)."]}}